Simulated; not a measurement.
{"formula": "Sc6Si2Se3S", "space_group": "C2/m", "property": "optical response and colour of a metal", "method": {"name": "r²SCAN", "program": "dft", "known_error": "In our tests on 21 metals, its reflectance near 633 nm missed the measured one by 4 percentage points in the median, but by 19 to 28 in copper, TiN and AuAl₂, and in an earlier test by 38 in VN."}, "notes": ["The spectrum is that of independent particles, without local fields or spin–orbit coupling. The free electrons' damping isn't calculated, but taken as 0.1 eV. The transitions between bands are smeared by 0.1 eV, and their lifetimes, which would smooth peaks and dips, are left out.", "A reflectance is a flat surface's at normal incidence, and the colour is that of its mirror reflection in daylight. They and ε are means over polarisations. The film is free-standing and has that mean ε, and the sunlight is AM1.5G. The sphere is far smaller than the wavelength, and a value for a range is a mean over photon energy.", "The lowest plasmon is taken as the first energy at which ε₁ rises through zero with an ε₂ under 2, or under 5 if that zero is sharp. The strongest peak of energy loss can lie far higher. Over 8 eV ε₁ often grazes zero, so the plasmon can be many eV wide, and another zero could have counted. Its energy hasn't been tested against measurement."], "structure": {"cell": {"a": 16.817, "b": 3.819, "c": 7.739, "beta": 104.11}, "sites": [["Sc", "4i", 0.1639, 0, 0.5959], ["Sc", "4i", 0.1688, 0, 0.0761], ["Sc", "4i", 0.4929, 0, 0.257], ["Si", "4i", 0.333, 0, 0.1664], ["Se", "2a", 0, 0, 0], ["Se", "4i", 0.3358, 0, 0.6639], ["S", "2c", 0, 0, 0.5]], "relaxed_in": "r²SCAN", "starting_structure": "a calculated one from the Alexandria database"}, "values": {"unscreened_plasma_energy_of_free_electrons_eV": 3.81, "least_unscreened_plasma_energy_over_polarisations_eV": 3.34, "polarisation_of_plasmon_and_onset": "in the direction in which the crystal conducts best", "lowest_plasmon_eV": 17.77, "interband_onset_eV": null, "reflectance_percent": {"450 nm": 33, "550 nm": 39, "633 nm": 42, "650 nm": 42}, "permittivity_at_633_nm": {"ε1": 3.7, "ε2": 13}, "interband_ε2": {"0.5 eV": 8.0, "0.75 eV": 5.7, "1 eV": 6.4, "1.25 eV": 9.4, "1.5 eV": 11, "2 eV": 12, "3 eV": 8.4, "5 eV": 7.8}, "colour_CIELAB": {"L*": 69, "a*": 1, "b*": 8, "C*": 8}, "sunlight_absorbed_by_an_opaque_piece_percent": 58, "daylight_through_a_10_nm_film_percent": 40, "width_of_hyperbolic_range_eV": 0.0, "absorption_of_a_small_sphere_in_water_um2_per_um3": {"400 to 700 nm": 19, "700 to 1350 nm": 8.6}, "mean_interband_ε2_from_800_to_2500_nm": 7.8}, "ground_state": {"method": "r²SCAN", "program": "dft", "energy_above_hull_meV_per_atom": 19, "magnetic_order": "none"}, "notes_on_the_results": {"notes": ["The free electrons' plasma energy is 3.81 eV (4.1 along b, 3.9 at 40° from a and 3.3 at 26° from c). The plasmon is given for light polarised in the direction in which the crystal conducts best. That polarisation's ε₁ first rises through zero at 1.04 eV, but with an ε₂ of 9.3 that is too damped to count as a plasmon. The lowest zero that is sharp, or has little loss, is the plasmon at 17.77 eV.", "Up to 8 eV, the mean ε₂ of the transitions between bands has local peaks of 13 at 1.8 eV and 7.8 at 5.1 eV. For light polarised in the direction in which the crystal conducts best, the ε₂ of the transitions between bands is already over 1 at 0.3 eV, the lowest energy that is looked at, so no onset is given. A clear window, in which it stays under 1 just above the plasmon, is looked for only where the plasmon lies under 5 eV.", "At 633 nm, depending on the polarisation, the reflectance runs from 41 to 43%, a contrast of 2 points.", "Between 0.5 and 5 eV, a small sphere of it in water absorbs with its most prominent peak at 0.95 eV, where its cross-section for each volume is 11 μm² per μm³ and ε is −3.3 + 6.8i for the polarisation that absorbs most. By 5 eV that cross-section has risen further, to 41. The sphere's plasmon needs ε₁ near −3.5 and a small ε₂.", "From 6.12 eV to 6.69 eV, ε₁ is negative for one polarisation and positive for another, and that is the widest of several such stretches. But to count as hyperbolic it has to be larger in size than ε₂ in both, and no such range is 0.05 eV wide. Within that stretch it comes nearest at 6.45 eV, where ε is −0.68 + 6.3i along b and 0.79 + 7.0i at 34° from a."]}, "run_times": {"this_property": ["r²SCAN single point with independent-particle optics (12 atoms, 288 k-points, 144-point k-mesh for the optics, 165 bands, k·p interpolation between the k-points): 57 s on 16 vCPUs (AMD EPYC)."]}}